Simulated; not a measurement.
{"formula": "Cu2Ga2TeSe3", "space_group": "C2", "property": "surface energy and band edges", "of": {"face": "(1 1 -1)", "terminations": ["Cu, with GaSe2 at 0.13 Å beneath it as cut", "CuGaTeSe, with GaSe2 at 1.99 Å beneath it as cut"]}, "method": {"name": "r²SCAN on a slab, with HSE06 for the band edges that are marked so", "program": "dft", "known_error": "In our tests on ten faces, ionisation energies were on average 0.4 eV off in HSE06 and 0.8 in r²SCAN, and up to 1.1 and 1.7 too low (MgO), and seven faces' affinities 0.3 and 0.4 eV off on average, and up to 0.9 and 1.2; the surface energy is untested."}, "notes": ["The cut breaks 4.4 Cu–Se (2.41 to 2.42 Å), 2.2 Ga–Se (2.45 Å) and 2.2 Ga–Te (2.60 Å) bonds per nm², for the two new faces together.", "The slab's two sides differ, so its energy and stress are their means, and any pair of numbers is in the order of the terminations.", "The slab is bare and stoichiometric. A learned potential (PET-OMat) chose its cut and starting positions, from which r²SCAN relaxed it, with its middle held. A reconstruction may have been missed.", "The values leave out spin–orbit coupling.", "The remaining notes are on the crystal's structure and ground state.", "r²SCAN puts Cu's and Ag's filled d levels too high, so such a compound's gap is typically 0.6 to 1.1 eV too narrow, and can close."], "values": {"mean_surface_energy_J_per_m2": 0.39, "ionisation_energy_eV": [4.97, 5.03], "electron_affinity_eV": [4.4, 4.46], "ionisation_energy_hse06_eV": [5.48, 5.56], "electron_affinity_hse06_eV": [4.19, 4.26], "mean_tensile_surface_stress_averaged_over_directions_N_per_m": 0.5, "outer_atoms_move_out_from_slab_middle_A": [{"Cu": -0.62}, {"Te": 0.49, "Cu": -0.6, "Ga": -0.61, "Se": -0.03}]}, "structure": {"cell": {"a": 12.648, "b": 5.708, "c": 5.725, "beta": 116.41}, "sites": [["Cu", "4c", 0.1316, 0, 0.8688], ["Ga", "4c", 0.1282, 0.5232, 0.388], ["Te", "2a", 0, 0.2506, 0], ["Se", "2b", 0, 0.7701, 0.5], ["Se", "4c", 0.2498, 0.2641, 0.7513]], "relaxed_in": "r²SCAN", "starting_structure": "a calculated one from the Open Quantum Materials Database", "slab": {"atoms": 40, "thickness_A": 20.2, "surface_cell": {"a": 6.94, "b": 6.98, "gamma": 109.0}}}, "ground_state": {"method": "r²SCAN", "program": "dft", "energy_above_hull_meV_per_atom": 14, "magnetic_order": "none"}, "notes_on_the_results": {"notes": ["Another cut of this face gives 0.39 J/m², as the mean of its two sides."]}, "run_times": {"this_property": ["The learned potential PET-OMat, first guess at the structure, which DFT may not use (8 atoms): 10 s on 4 vCPUs (AMD EPYC).", "The learned potential PET-OMat, screening and relaxations of candidate slabs, 3 runs (at most 128 atoms): from 47 s (1 face) to 6.5 min (15 faces) on 16 vCPUs, summing to 8.2 min.", "r²SCAN single point, 15 runs (25 k-points, cell with vacuum): from 36 s (24 atoms) to 82 s (40 atoms) on 16 vCPUs (AMD EPYC), summing to 14 min.", "r²SCAN single point, 8 runs: from 23 s (8 atoms, 175 k-points) to 62 s (24 atoms, 9 k-points, cell with vacuum) on 4 vCPUs (AMD EPYC), summing to 6.5 min.", "r²SCAN relaxation in a fixed cell, 10 runs (16 k-points, cell with vacuum): from 38 s (32 atoms, 4 steps) to 2.4 min (40 atoms, 6 steps) on 16 vCPUs (AMD EPYC), summing to 9.6 min.", "r²SCAN single point with band energies, 5 runs (25 k-points, cell with vacuum): from 80 s (32 atoms, bands at 29 k-points) to 2.5 min (40 atoms, bands at 20 k-points) on 16 vCPUs (AMD EPYC), summing to 8.9 min.", "r²SCAN single point with band energies, 2 runs (8 atoms, bands at 1 k-point): 12 s (75 k-points) and 19 s (5×5×5 k-mesh) on 4 vCPUs (AMD EPYC).", "HSE06 single point (8 atoms, 75 k-points): 22 s on 16 vCPUs (AMD EPYC).", "HSE06 single point, 5 runs (24 atoms, 9 k-points, cell with vacuum): 7.2 to 13 min each on 16 vCPUs (AMD EPYC), summing to 49 min.", "Together these used 25 vCPU-hours.", "These runs were for 5 cuts of its faces together."]}}